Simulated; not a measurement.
{"property": "formation energy and charge levels of a defect in a 2D semiconductor or insulator", "host": "monolayer WSe₂ (2H)", "formula": "WSe2", "defect": "Na on a site of Se", "symbol": "Na_Se", "series": ["Atoms on a site of Se, in monolayer WSe₂, with what is put in changing", "Monolayers with Na on the site of an anion, with the host changing"], "method": "Plane-wave PAW DFT in our DFT code, on a free-standing monolayer that repeats only in its plane, with no symmetry and no vibrations. r²SCAN+rVV10 made 76 rough relaxations in a cell of 48 sites at one k-point, from different sites, remade bonds, random moves and net spins, and from the lowest neutral shapes among 120 relaxations in a learned potential. The search had no starts from the learned potential PET-MAD. In 3,051 other cases its starts gave a neutral form over 0.1 eV (4% of a typical gap) below the other first starts' in 1.0%, and such a form of another defect in 2.4%. That test covered only neutral states. r²SCAN+rVV10 relaxed the lowest few at each charge in the main cell of 108 sites at Γ, and HSE06, which has no dispersion here, relaxed the lowest few of those, and each charge's shape at the next. r²SCAN+rVV10 also tried HSE06's lowest. rev-vdW-DF2 relaxed only r²SCAN+rVV10's lowest, or failing that HSE06's. Each of these three functionals has its own lattice, which is held. Forces were brought under 0.025 eV/Å. The charges from −2 to +2 were tried. The screened hybrid is a single point on HSE06's structure. It is r²SCAN with a share of exact exchange that follows the sheet's calculated screening, from 6% at short range to 100% at long range. Spin–orbit coupling is only in the values that name it, which are single points with any moment along the normal. Each listed charge's lowest state in the main cell was tested by our DFT code's search for lower electronic states. A charged cell is corrected to a lone defect by our own form of the dielectric-slab correction (after Komsa and others, Phys. Rev. X 4, 031044), with r²SCAN+rVV10's static polarisabilities and the far atoms' potentials.", "lab_check_and_known_error": "This kind missed its lab check for levels, sites and ionisation energies, and passed it for the type of doping. The levels were measured by tunnelling in Mo and W dichalcogenides on substrates, while these sheets are free, and are themselves uncertain by 0.1 to 0.35 eV. With spin–orbit shifts added, HSE06's one-electron levels missed 21 measured depths by 0.30 eV on average (14% of the gap, against a mark of 10%), mostly by being shallower, and ordered 87% of clearly different pairs rightly. Its charge transition levels missed 12 by 0.29 eV (15%), the screened hybrid's by 0.27 (14%), and both ordered only 55% rightly. HSE06 had the measured type of doping in 24 of 26 cases, and the site, shape or spin in 10 of 14, some of them measured on thicker crystals, and two hosts' ionisation energies missed by 3% on average. Before doubtful measurements were set aside those were 25 of 29, 10 of 15 and, for three hosts, 6%. No formation energy was checked against a measurement. In r²SCAN+rVV10, and mostly in Mo and W dichalcogenides, a cell about twice as large moved formation energies and levels by 0.02 eV on average (under 1% of the mean energy or gap), though a shallow carrier's can move by 0.2. In that functional VASP repeated 49 formation energies to 0.02 eV on average (0.7% of their mean size), and 99 levels to under 0.01 eV (0.3% of the gap). In 59 cases from across this kind, a search with three times the starts found an HSE06 state that was over 0.1 eV lower (4% of a typical gap) at 10 of 195 charges, by up to 0.85 eV, though at none in a Mo or W dichalcogenide.", "definitions": "A defect counts as named while its guests stay near their sites and no other atom leaves its own by most of a bond. Other defects of the same atoms, such as swaps, weren't searched in full. Charge transition levels are thermodynamic, between the lowest shapes and spins found at each charge, and include the weakly screened energy of charging a sheet in vacuum. Of the band gaps, only the screened hybrid's and G₀W₀'s have that energy too, so a level just beyond another method's edge (a negative depth) can be inside a free sheet's gap. The screened hybrid's depths can be a few tenths of an eV too large, as its gap is mostly wider than G₀W₀'s and lacks spin–orbit coupling. A substrate or a dielectric would narrow the gap, and make donors and acceptors shallower. A carrier spreads over the cell if its mean weight on the outer half of the atoms is over 60% of that on all. A charge that is only such a carrier isn't counted, and a method that doesn't hold a charge has no value for its levels. A defect that is positive at mid-gap acts as a donor, and one that is negative as an acceptor, while a neutral one may still be a deep trap. There two charges are given where a level lies within 0.1 eV, and a neutral defect's spread carrier counts as given up. The screening length is 2π times the in-plane polarisability. One-electron levels are Kohn–Sham eigenvalues above that method's valence band, aligned by the far atoms with no charge correction. They're among the ten bands on either side of the last filled one, less those that spread over the cell. Without spin or spin–orbit coupling each holds two electrons. HSE06's solid reservoirs have r²SCAN+rVV10's cells, which are scaled to its own minimum unless they hold layers, chains or molecules. In a limit that is rich in one of the host's elements, the monolayer sets the other's, and no further compound is considered. A method in which the monolayer is unstable against its elements has no such limits. Heights count from the bent sheet, and nearest atoms are in Å from the defect's middle, with z along the normal. Moments are Hirshfeld's. A small v is a vacancy.", "notes": ["At the charge +2, r²SCAN+rVV10 didn't hold a further hole at the defect.", "In HSE06 the level to the charge -2 lies well inside the conduction band, and isn't listed."], "host_values": {"lattice_constants_Å": {"HSE06": [3.287], "r²SCAN+rVV10": [3.299], "rev-vdW-DF2": [3.304]}, "bonds_in_HSE06_Å": {"W–Se": [2.52]}, "band_gap_eV": {"HSE06": 2.08, "screened hybrid": 2.58, "r²SCAN+rVV10": 1.7, "rev-vdW-DF2": 1.6, "r²SCAN+rVV10 with spin–orbit coupling": 1.41, "G₀W₀ from r²SCAN, on HSE06's structure": 2.35}, "valence_band_from_the_vacuum_eV": {"HSE06": -5.47, "screened hybrid": -5.77, "r²SCAN+rVV10": -5.34, "rev-vdW-DF2": -5.31, "r²SCAN+rVV10 with spin–orbit coupling": -5.09}, "static_screening_length_in_r²SCAN+rVV10_Å": 44.1, "formation_energy_eV_per_formula_unit": {"HSE06": -1.94, "r²SCAN+rVV10": -1.62, "rev-vdW-DF2": -1.48}}, "formation_energy_when_neutral_eV": {"from bcc Na and solid Se (P3_121)": {"HSE06": 2.14, "r²SCAN+rVV10": 1.99, "rev-vdW-DF2": 1.97}, "on the two limits": "They are lower bounds, since a guest's own compounds with the host's elements may form first, which can raise them by several eV.", "W-rich, with Na from bcc Na": {"HSE06": 1.17, "r²SCAN+rVV10": 1.17, "rev-vdW-DF2": 1.23}, "Se-rich, with Na from bcc Na": {"HSE06": 2.14, "r²SCAN+rVV10": 1.99, "rev-vdW-DF2": 1.97}}, "charge_with_the_Fermi_level_at_mid_gap": {"HSE06": "0", "screened hybrid": "0", "r²SCAN+rVV10": "0", "rev-vdW-DF2": "0"}, "charges_stable_within_the_gap": {"HSE06": [1, 0, -1], "screened hybrid": [1, 0, -1]}, "charge_transition_levels": [{"transition": "(+1/0)", "from_the_vacuum_eV": {"HSE06": -4.73, "screened hybrid": -4.77, "r²SCAN+rVV10": -4.77, "rev-vdW-DF2": -4.76, "r²SCAN+rVV10 with spin–orbit coupling": -4.75}, "above_the_valence_band_eV": {"HSE06": 0.74, "screened hybrid": 1.0, "r²SCAN+rVV10": 0.57, "rev-vdW-DF2": 0.55, "r²SCAN+rVV10 with spin–orbit coupling": 0.34}, "below_the_conduction_band_eV": {"HSE06": 1.33, "screened hybrid": 1.58, "r²SCAN+rVV10": 1.13, "rev-vdW-DF2": 1.05, "r²SCAN+rVV10 with spin–orbit coupling": 1.08}}, {"transition": "(0/-1)", "from_the_vacuum_eV": {"HSE06": -3.71, "screened hybrid": -3.73, "r²SCAN+rVV10": -3.73, "rev-vdW-DF2": -3.71, "r²SCAN+rVV10 with spin–orbit coupling": -3.7}, "above_the_valence_band_eV": {"HSE06": 1.77, "screened hybrid": 2.04, "r²SCAN+rVV10": 1.61, "rev-vdW-DF2": 1.6, "r²SCAN+rVV10 with spin–orbit coupling": 1.39}, "below_the_conduction_band_eV": {"HSE06": 0.31, "screened hybrid": 0.54, "r²SCAN+rVV10": 0.09, "rev-vdW-DF2": 0.0, "r²SCAN+rVV10 with spin–orbit coupling": 0.02}}], "agreement_of_the_methods": "HSE06, r²SCAN+rVV10 and rev-vdW-DF2 agree on the sign of the formation energy from the elements, and span 0.17 eV, or 8% of the largest. HSE06, screened hybrid, r²SCAN+rVV10 and rev-vdW-DF2 agree on its charge at mid-gap. From the vacuum, the 4 functionals' (+1/0) levels span 0.04 eV, or 2% of HSE06's gap. From the vacuum, the 4 functionals' (0/-1) levels span 0.02 eV, or 1% of HSE06's gap.", "states": [{"charge": 1, "method": "HSE06", "net_spin_μB": 0, "structure": "One Na lies 1.19 Å outwards from a site of Se, with 6 Se at 3.38 (×3) and 3.41 (×3) Å and 3 W at 3.40 Å.", "Bader_charges_e": ["Na +0.88"], "one_electron_levels_in_the_gap_eV": {"HSE06": ["1.45 (×2): empty, 68% on W, 29% on Se"], "r²SCAN+rVV10 with spin–orbit coupling": ["0.74 (×2): empty", "0.91 (×2): empty"]}, "charge_correction_eV": 0.86, "nearest_atoms": ["Na -0.01 0.00 2.78", "W -1.54 0.89 -0.13", "W 0.01 -1.78 -0.13", "W 1.55 0.89 -0.13", "Se 1.60 2.76 1.59", "Se -3.17 0.00 1.59", "Se -1.59 -2.75 1.59", "Se -1.58 2.76 1.59", "Se 3.19 0.00 1.59", "Se 1.60 -2.75 1.59", "Se 0.01 0.00 -1.87"]}, {"charge": 0, "method": "HSE06", "net_spin_μB": 1, "structure": "One Na lies 1.03 Å outwards and 0.11 Å sideways from a site of Se, with 6 Se at 3.24 (×2), 3.38 (×2) and 3.42 (×2) Å and 3 W at 3.29 Å.", "largest_moments_μB": ["W 0.46", "W 0.45", "W -0.07", "W -0.06"], "Bader_charges_e": ["Na +0.87"], "one_electron_levels_in_the_gap_eV": {"HSE06": ["0.72: up, filled, 68% on W, 29% on Se", "1.80: up, empty, 70% on W, 27% on Se", "1.82: down, empty, 66% on W, 31% on Se", "1.88: down, empty, 70% on W, 28% on Se"], "r²SCAN+rVV10 with spin–orbit coupling": ["0.54: filled", "1.11: empty", "1.17: empty", "1.30: empty"]}, "nearest_atoms": ["Na 0.00 0.00 2.61", "W 0.00 -1.85 -0.10", "W -1.63 0.75 -0.15", "W 1.63 0.75 -0.15", "Se 1.60 -2.84 1.60", "Se -1.61 -2.84 1.60", "Se -1.61 2.62 1.58", "Se 1.60 2.62 1.58", "Se 3.22 -0.12 1.60", "Se -3.22 -0.12 1.60", "Se 0.00 -0.09 -1.86"]}, {"charge": -1, "method": "HSE06", "net_spin_μB": 2, "structure": "One Na lies 0.88 Å outwards from a site of Se, with 3 W at 3.19 Å and 6 Se at 3.31 Å.", "largest_moments_μB": ["W 0.60", "W 0.60", "W 0.60", "W -0.08", "W -0.08", "W -0.08"], "Bader_charges_e": ["Na +0.85"], "one_electron_levels_in_the_gap_eV": {"HSE06": ["1.01 (×2): up, filled, 69% on W, 28% on Se"], "r²SCAN+rVV10 with spin–orbit coupling": ["0.78: filled", "0.95: filled"]}, "charge_correction_eV": 0.66, "nearest_atoms": ["Na 0.00 0.00 2.46", "W -1.61 0.93 -0.14", "W -0.01 -1.85 -0.14", "W 1.60 0.93 -0.14", "Se 1.59 -2.76 1.59", "Se -1.60 2.77 1.59", "Se -3.20 0.00 1.59", "Se 3.19 0.00 1.59", "Se 1.59 2.77 1.59", "Se -1.61 -2.77 1.59", "Se -0.01 0.00 -1.83"], "next_states_found": [{"higher_by_eV": {"HSE06": 0.07}, "net_spin_μB": 0, "structure": "One Na lies 0.92 Å outwards and 0.16 Å sideways from a site of Se, with 3 W at 3.20 Å and 4 Se at 3.21 (×2) and 3.25 (×2) Å. Of the host's atoms, these have drawn together: W–W from 3.29 to 2.87 Å."}]}], "run_times": ["r²SCAN+rVV10 single point in our DFT code (48 atoms): 18 s on 4 vCPUs (AMD EPYC).", "r²SCAN+rVV10 rough relaxations of the search, up to eight in turn, in our DFT code, 19 runs (48 atoms): 35 to 6,752 s each on 4 vCPUs (AMD EPYC, AMD EPYC 9755).", "relaxations with a learned potential, and not DFT (48 atoms): 6 s on one shared H100.", "r²SCAN+rVV10 single point in our DFT code, 6 runs (108 atoms): 36 to 149 s each on 16 vCPUs (AMD EPYC, AMD EPYC 9755).", "r²SCAN+rVV10 relaxation in our DFT code, 8 runs (108 atoms): 143 to 1,750 s each on 16 vCPUs (AMD EPYC 9755).", "HSE06 single point in our DFT code (108 atoms): 14 s on one H200.", "HSE06 relaxation in our DFT code, 12 runs (108 atoms): 12 to 53 s each on one H100.", "HSE06 search for a lower electronic state in our DFT code, 5 runs (108 atoms): 42 to 82 s each on one H100.", "r²SCAN+rVV10 search for a lower electronic state in our DFT code, 5 runs (108 atoms): 396 to 642 s each on 16 vCPUs (AMD EPYC 9755, Intel Xeon 6975P-C).", "screened hybrid single point in our DFT code (108 atoms): 24 s on one H100.", "screened hybrid single point with a search for a lower electronic state in our DFT code, 4 runs (108 atoms): 40 to 125 s each on one H100.", "rev-vdW-DF2 single point in our DFT code (108 atoms): 27 s on 16 vCPUs (AMD EPYC).", "rev-vdW-DF2 relaxation with a search for a lower electronic state in our DFT code, 4 runs (108 atoms): 108 to 510 s each on 16 vCPUs (AMD EPYC 9755).", "r²SCAN+rVV10 spin–orbit single point in our DFT code (108 atoms): 14 s on one H100.", "r²SCAN+rVV10 spin–orbit single point with a search for a lower electronic state in our DFT code, 4 runs (108 atoms): 21 to 73 s each on one H100."]}